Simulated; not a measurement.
{"formula": "V7Ni6", "space_group": "R-3m", "property": "magnetic ordering temperature, exchange couplings and magnons", "method": {"name": "r²SCAN linear response, with a classical Monte Carlo", "program": "The DFT code and UppASD 6.0.2"}, "notes": ["The spins are turned slightly, with all the electrons free to relax, and the energy is mapped on E = −Σ J e·e over pairs of unit vectors, so a positive J favours parallel spins.", "The model leaves out anisotropy, which can hold a collinear order against a small gain.", "The Curie–Weiss temperature is much rougher than an ordering temperature, and can have the wrong sign where couplings compete.", "A coupling's neighbours are the number of such pairs that an atom of its first site has, on average.", "An element's sites are numbered as they come in the structure.", "The remaining notes are on the crystal's structure and ground state.", "r²SCAN can give a metal moments that are too large, or that the real one lacks, and can choose the wrong order.", "r²SCAN's large moments on V made several metals' volumes over 5% too large in our tests."], "caution": "Some of these results are doubtful; see the notes after them.", "values": {"neel_temperature_K": null, "mean_field_temperature_K": null, "curie_weiss_temperature_K": 109, "model_keeps_the_order": false, "magnon_bandwidth_meV": null, "mean_spins_with_what_they_induce_μB": {"V2": 1.17, "V3": 2.41}, "chief_couplings": [{"pair": "V2–V2", "distance_Å": 2.7, "neighbours": 3, "spins": "opposed", "J_meV": -11.3}, {"pair": "V3–V3", "distance_Å": 2.81, "neighbours": 3, "spins": "opposed", "J_meV": 6.4}, {"pair": "V3–V3", "distance_Å": 4.67, "neighbours": 6, "spins": "parallel", "J_meV": 14.9}, {"pair": "V2–V3", "distance_Å": 4.58, "neighbours": 3, "spins": "opposed", "J_meV": -7.3}, {"pair": "V2–V3", "distance_Å": 4.64, "neighbours": 1, "spins": "opposed", "J_meV": -21.9}, {"pair": "V2–V3", "distance_Å": 4.7, "neighbours": 3, "spins": "parallel", "J_meV": -7.5}]}, "structure": {"cell": {"a": 4.665, "c": 25.034}, "sites": [["V", "3a", 0, 0, 0], ["V", "6c", 0, 0, 0.1639], ["V", "6c", 0, 0, 0.349], ["V", "6c", 0, 0, 0.4541], ["Ni", "18h", 0.1646, 0.8354, 0.7446]], "relaxed_in": "r²SCAN", "starting_structure": "a calculated one from the Open Quantum Materials Database"}, "ground_state": {"method": "r²SCAN", "program": "dft", "energy_above_hull_meV_per_atom": 27, "magnetic_order": "antiferromagnetic"}, "notes_on_the_results": {"notes": ["In this calculation it is a metal. The moment on Ni (0.19 μB) counts as induced, and not as a spin. Induced moments are by Hirshfeld's partitioning. The spins of V2 are given the atoms' own moments, by Hirshfeld's partitioning, since the DFT code's figure for the moment that turns with each is much smaller, or of the other sign. The magnons depend on that choice, and are rough.", "All of one atom's couplings add up to: V2 +65.0, V3 +83.1 meV. In such a sum each counts as positive where it favours this order. The model fades them out between 12 and 24 Å, and each sum is of the faded ones, though the chief couplings are given whole. In the model, parallel spins lie 50 meV per spin above this order, with the structure held.", "Cooled in UppASD, the model ends in a spiral or canted state, 30 meV per spin below this order. That gain is 44.7% of the cooled state's energy. In that state the V2–V2 pairs at 2.70 Å that are opposed in this order have a mean cosine of +0.40, and the V2–V3 pairs at 4.70 Å that are parallel in this order have a mean cosine of −0.98.", "In a classical Monte Carlo (UppASD) the cooled state orders at 477 K, against 613 K in mean field. Since that state isn't the collinear order that was calculated, neither of its temperatures is given as a value. Couplings from small turns may not hold so far from the calculated order, so they suggest only that turning some spins would lower it. Pairs with the small moments of V2 carry 65% of the couplings. Such moments change their size as they turn, which the model leaves out, so the temperatures are rough.", "The response is on a k-mesh of 648 points, with a smearing of 0.1 eV.", "A metal's distant couplings converge slowly. In our test on 142 metals of up to 16 atoms, by the force theorem, a k-mesh 1.5 times as fine, with the couplings faded out by 36 Å, changed the mean-field temperature by a median 1%. It changed those stiffnesses and magnon speeds that we would give as values by a median 3%, and one in ten by over 14%, and it reversed the order's stability against small turns in 9 of the metals."]}, "run_times": {"this_property": ["r²SCAN single point (13 atoms, 108 k-points, spin-polarised, light settings): 22 s on 4 vCPUs (Intel Xeon).", "r²SCAN single point with exchange couplings (13 atoms, 648 k-points, spin-polarised): 12 min on 60 vCPUs (Intel Xeon).", "UppASD, classical Heisenberg Monte Carlo temperature scan with the model's ground state (4 spins and 2,952 couplings per cell, supercells of some thousands of spins): 12 min on 4 vCPUs (AMD EPYC).", "Together these used 13 vCPU-hours."]}}